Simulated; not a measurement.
{"formula": "Ni2CoS4", "space_group": "Fd-3m", "property": "relaxed structure and formation energy", "method": {"name": "r²SCAN", "program": "dft", "known_error": "On magnetic metals in our tests, it missed measured formation enthalpies by 0.08 eV per atom and volumes by 2% on average. Its competing phases and elements may have used any of our builds. Put on one zero, their energies agreed within 0.13 meV per atom in nine of ten, but about one magnetic run in fifty ended in another state."}, "notes": ["A learned potential took the relaxation's first steps, and DFT finished it. No distortion of lower symmetry was looked for, except any that an order of spins or orbitals brings, so the crystal may be unstable against one.", "The hull is built from a list of measured and predicted phases of these elements, in the same method. Most of those were relaxed by a learned potential and then loosely by DFT, which in a few left the potential's cell as it was.", "In our tests the cohesive energies of 22 transition metals missed by 0.4 eV per atom on average, and a compound carries its elements' errors in proportion.", "The states at the Fermi level are averaged over about 0.1 eV.", "A real form can lie above another if it is made at high pressure or temperature. DFT can also misrank two forms, as r²SCAN puts rutile above anatase, and hcp Co above bcc.", "Without a U, r²SCAN can turn an insulating sulfide or selenide with moments into a metal, as r²SCAN did GaV₄S₈ in our tests, though most such metals had no gap in HSE06 either.", "r²SCAN can give a metal moments that are too large, or that the real one lacks, and can choose the wrong order."], "values": {"formation_energy_eV_per_atom": -0.487, "energy_above_hull_meV_per_atom": 38, "cohesive_energy_eV_per_atom": 4.18, "band_gap_eV": 0.0, "states_at_fermi_level_per_eV_per_atom": 0.39, "unenhanced_sommerfeld_coefficient_mJ_per_K2_per_mol_of_atoms": 0.93, "density_g_per_cm3": 4.71, "volume_Å3_per_atom": 15.33, "magnetic_order": "ferrimagnetic", "kind_of_order_is_decided_in_this_method": true, "net_moment_μB_per_formula_unit": 0.73, "dimensions_of_bonding": 3, "is_polar": false, "nearest_neighbours_Å": {"Co–S": 2.19, "Ni–S": 2.3}, "neighbours": {"Ni": "6 S at 2.30 Å [NiS₆ octahedron, angles 86 to 94°]", "Co": "4 S at 2.19 Å [CoS₄ tetrahedron]", "S": "1 Co at 2.19 Å and 3 Ni at 2.30 Å"}, "shortest_distances_of_other_pairs_Å": {"Ni–Ni": 3.36, "Ni–Co": 3.94}, "lowest_mixture_of_other_formulas": [{"formula": "Ni3Co3S8", "space_group": "R-3m", "share_of_atoms": 0.667, "formation_energy_eV_per_atom": -0.536, "structure_is_from": "Alexandria"}, {"formula": "Ni3S4", "space_group": "Fd-3m", "share_of_atoms": 0.333, "formation_energy_eV_per_atom": -0.484, "structure_is_from": "the Materials Project"}], "energy_above_that_mixture_meV_per_atom": 31}, "measured": ["Measured: band gap 0 eV (spinel, metallic, no gap)."], "structure": {"origin_choice": 2, "cell": {"a": 9.505}, "sites": [["Ni", "16c", 0, 0, 0], ["Co", "8b", 0.375, 0.375, 0.375], ["S", "32e", 0.242, 0.242, 0.242]], "relaxed_in": "r²SCAN", "before_relaxation": {"source": "a calculated one from the Materials Project", "space_group": "Fd-3m", "origin_choice": 2, "cell": {"a": 9.387}, "sites": [["Ni", "16c", 0, 0, 0], ["Co", "8b", 0.375, 0.375, 0.375], ["S", "32e", 0.2441, 0.2441, 0.2441]]}}, "notes_on_the_results": {"notes": ["Through its 6 S, Ni shares edges with 6 Ni, and corners with 6 Co. Through its 4 S, Co shares corners with 12 Ni.", "The formation energy is relative to ferromagnetic fcc Ni, ferromagnetic fcc Co (lower in r²SCAN than its usual form) and orthorhombic S₈.", "The crystal lies 38 meV per atom above another structure of this formula, one from the Materials Project in space group Imma. That structure has a formation energy of −0.526 eV per atom and 14.6 Å³ per atom, and is listed with 14 atoms in its primitive cell. On its own mesh of k-points, that structure's gap is zero in r²SCAN.", "The relaxed crystal is itself among the listed phases, one from the Materials Project, and the Materials Project or the COD lists a sample in its space group."]}, "run_times": {"relaxation_and_ground_state": ["r²SCAN single point, 3 runs (14 atoms, spin-polarised): from 28 s (4×4×4 k-mesh) to 51 s (6×6×6 k-mesh, light settings) on 4 vCPUs (AMD EPYC), summing to 1.8 min.", "r²SCAN single point, 3 runs (spin-polarised, light settings): from 22 s (14 atoms, 6×6×6 k-mesh) to 9.9 min (28 atoms, 108 k-points) on 16 vCPUs (AMD EPYC), summing to 15 min.", "r²SCAN relaxation (14 atoms, 6×6×6 k-mesh, spin-polarised, 6 steps): 11 s on 16 vCPUs (AMD EPYC).", "r²SCAN single point, 6 runs (14 atoms): from 9 s (6×6×6 k-mesh, light settings) to 25 s (6×6×6 k-mesh, spin-polarised, light settings) on 4 vCPUs (AMD EPYC), summing to 1.8 min.", "r²SCAN single point, 2 runs (spin-polarised, light settings): 16 s (28 atoms, 108 k-points) and 17 s (14 atoms, 6×6×6 k-mesh) on 16 vCPUs (AMD EPYC).", "r²SCAN single point with band energies, 3 runs (14 atoms, 432 k-points, spin-polarised): from 9 s (bands at 25 k-points) to 13 s (bands at 45 k-points) on 16 vCPUs (AMD EPYC), summing to 31 s.", "Together these used 4.5 vCPU-hours."]}}